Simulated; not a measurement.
{"formula": "Sr3US7", "space_group": "Imm2", "property": "band gap", "method": {"name": "HSE06, without phonons or spin–orbit coupling", "program": "dft", "known_error": "We have no test on such magnets, and in our tests on four magnetic dioxides of actinides HSE06 missed the measured gap by 0.3 eV on average."}, "notes": ["The least direct gap is taken within one spin.", "HSE06 with spin–orbit coupling isn't set up here for magnets.", "Spin–orbit coupling, which is left out, splits a partly filled f shell, and may change this gap markedly.", "Coordinates of k are in the reciprocal axes of the conventional cell.", "The remaining notes are on the crystal's structure and ground state.", "A partly filled 5f shell has several states in r²SCAN, and a calculation can end in one that is up to 0.1 eV per atom above the lowest, with another gap and another ranking of the magnetic orders.", "The ground state's moments on uranium are the spins alone, without the orbital moments that spin–orbit coupling brings. The real moments on uranium, and their order, may be quite different, or they may vanish.", "r²SCAN puts the filled 5f levels of uranium too high and the empty ones too low, so the real gap may be much wider than r²SCAN's.", "The ground state's two gaps alone don't show whether spin–orbit coupling has inverted the bands.", "r²SCAN+rVV10 can choose the wrong magnetic order, or give one to a crystal that really has none."], "caution": "The crystal's structure or ground state is in some doubt; see the notes after the results.", "values": {"band_gap_eV": 2.11, "gap_type": "indirect", "valence_top_at": "Γ", "conduction_bottom_at": "zone-boundary point k = (0.5, 0.5, 0)", "least_direct_gap_eV": 2.53, "least_direct_gap_at": "Γ", "band_gap_with_spin_orbit_eV": null}, "structure": {"cell": {"a": 5.434, "b": 11.473, "c": 8.77}, "sites": [["Sr", "2a", 0, 0, 0], ["Sr", "4d", 0, 0.2601, 0.2956], ["U", "2b", 0, 0.5, 0.9099], ["S", "2a", 0, 0, 0.3456], ["S", "4c", 0.3073, 0, 0.7075], ["S", "4d", 0, 0.2649, 0.9484], ["S", "4d", 0, 0.4089, 0.6031]], "relaxed_in": "r²SCAN+rVV10", "starting_structure": "a calculated one, made by putting other elements into a structure from the Materials Project or the Crystallography Open Database and relaxing it with the learned potential PET-OMat"}, "ground_state": {"method": "r²SCAN+rVV10", "program": "dft", "energy_above_hull_meV_per_atom": 12, "band_gap_eV": 0.68, "band_gap_with_spin_orbit_eV": 0.15, "magnetic_order": "ferromagnetic", "kind_of_order_is_decided_in_this_method": false}, "notes_on_the_results": {"notes": ["Both edges belong to the majority spin.", "The remaining notes are on the crystal's structure and ground state.", "The magnetic order is undecided, since the lowest states are too close to rank with confidence."]}, "run_times": {"this_property": ["HSE06 single point with band energies, 2 runs (11 atoms, 32 k-points, bands at 4 k-points, spin-polarised): 4.8 to 13 min each on 16 vCPUs (Intel Xeon).", "PBEsol+U single point, 2 runs (11 atoms, 12 k-points, spin-polarised): 17 s each on 4 vCPUs (Intel Xeon).", "PBEsol+U search for the lowest filling of the orbitals (11 atoms, 12 k-points, spin-polarised, light settings): 98 s on 4 vCPUs (Intel Xeon).", "Together these used 4.9 vCPU-hours."]}}